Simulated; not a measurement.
{"formula": "AgGa3", "space_group": "Pm-3m", "property": "optical response and colour of a metal", "method": {"name": "r²SCAN", "program": "dft", "known_error": "In our tests on 21 metals, its reflectance near 633 nm missed the measured one by 4 percentage points in the median, but by 19 to 28 in copper, TiN and AuAl₂, and in an earlier test by 38 in VN."}, "notes": ["The spectrum is that of independent particles, without local fields or spin–orbit coupling. The free electrons' damping isn't calculated, but taken as 0.1 eV. The transitions between bands are smeared by 0.1 eV, and their lifetimes, which would smooth peaks and dips, are left out.", "A reflectance is a flat surface's at normal incidence, and the colour is that of its mirror reflection in daylight. They and ε are means over polarisations. The film is free-standing and has that mean ε, and the sunlight is AM1.5G. The sphere is far smaller than the wavelength, and a value for a range is a mean over photon energy. The dip is the lowest clear local minimum from 390 to 750 nm, and its place is only rough.", "r²SCAN puts the filled d bands of Ag too high, so any transitions from them begin too low, in a true metal by some tenths of an eV.", "The lowest plasmon is taken as the first energy at which ε₁ rises through zero with an ε₂ under 2, or under 5 if that zero is sharp. The strongest peak of energy loss can lie far higher. Over 8 eV ε₁ often grazes zero, so the plasmon can be many eV wide, and another zero could have counted. Its energy hasn't been tested against measurement."], "values": {"unscreened_plasma_energy_of_free_electrons_eV": 10.39, "lowest_plasmon_eV": 13.64, "interband_onset_eV": null, "reflectance_percent": {"450 nm": 86, "550 nm": 85, "633 nm": 81, "650 nm": 82}, "permittivity_at_633_nm": {"ε1": -33, "ε2": 29}, "dip_in_reflectance": {"wavelength_nm": 630, "reflectance_percent": 81}, "interband_ε2": {"0.5 eV": 62, "0.75 eV": 27, "1 eV": 29, "1.25 eV": 46, "1.5 eV": 39, "2 eV": 27, "3 eV": 7.0, "5 eV": 2.4}, "plasmonic_quality_−ε1/ε2_at_633_nm": 1.2, "colour_CIELAB": {"L*": 94, "a*": -1, "b*": -1, "C*": 2}, "sunlight_absorbed_by_an_opaque_piece_percent": 14, "daylight_through_a_10_nm_film_percent": 11, "absorption_of_a_small_sphere_in_water_um2_per_um3": {"400 to 700 nm": 4.8, "700 to 1350 nm": 1.4}, "mean_interband_ε2_from_800_to_2500_nm": 37}, "structure": {"cell": {"a": 4.135}, "sites": [["Ag", "1a", 0, 0, 0], ["Ga", "3c", 0, 0.5, 0.5]], "relaxed_in": "r²SCAN", "starting_structure": "a calculated one from the Alexandria database"}, "ground_state": {"method": "r²SCAN", "program": "dft", "energy_above_hull_meV_per_atom": 147, "magnetic_order": "none"}, "notes_on_the_results": {"notes": ["With the transitions between bands, the lowest plasmon lies at 13.64 eV, where the mean ε₁ rises through zero and ε₂, with the free electrons' part, is 0.34.", "Up to 8 eV, the mean ε₂ of the transitions between bands has local peaks of 46 at 1.2 eV and 3.0 at 5.6 eV. It is already over 1 at 0.3 eV, the lowest energy that is looked at, so no onset is given. A clear window, in which it stays under 1 just above the plasmon, is looked for only where the plasmon lies under 5 eV.", "The absorption of a small sphere of it in water has no strong, clear peak between 0.5 and 5 eV, but rises to 121 μm² per μm³ by 5 eV. The sphere's plasmon needs ε₁ near −3.5 and a small ε₂.", "The remaining notes are on the crystal's structure and ground state.", "Another structure of this formula, one from Alexandria in space group Pmm2, lies 66 meV per atom below the crystal."]}, "run_times": {"this_property": ["r²SCAN single point with independent-particle optics (4 atoms, 864 k-points, 54 bands, k·p interpolation between the k-points): 32 s on 4 vCPUs (Intel Xeon)."]}}